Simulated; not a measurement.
{"formula": "BaSrAl4O8", "space_group": "Imm2", "property": "spontaneous polarisation and its reversal", "method": {"name": "r²SCAN, by the Berry phase along a path from a relaxed non-polar structure, at 0 K", "program": "The DFT code, with our own scripts for that structure, the path, the branch and the barrier", "known_error": "In our tests on 22 ferroelectric phases, the polarisation at 0 K was typically 28% from the one measured at finite temperature and usually too high, by half or more in all five with barriers under 5 meV per atom. At worst it was 6.6 times the measured one in SrBi₂Ta₂O₉ and 3.5 times in Sn₂P₂S₆, or 1.9 and 2.3 times other published values, which we took up only after seeing those misses. No measurement tests the barrier or the field."}, "notes": ["The polarisation is the change from the reference, a non-polar structure halfway to the reversed crystal, on the one branch that the Berry phase follows over 7 points of a path from there to the crystal, which are interpolated and not relaxed. It is the charge that this route carries, and one that moves other atoms, or turns whole molecules, can give another size or the opposite sign.", "The reference was relaxed with its symmetry held, and is given with its own axes, origin and order of sites.", "The shifts of the crystal's sites run from the reference to the crystal, and are measured from the mean of the O atoms.", "The ideal field comes from the path's steepest slope of the energy against the polarisation, with the whole crystal turning over at once. Real crystals switch at far lower fields, by moving the walls between domains, if they don't break down first.", "References were sought only in the crystal's primitive cell. An antipolar order that needs a larger cell wasn't tried, and could lie far lower, even below the crystal.", "Beside a near reference, a far one is taken for the top of the polar well only where a firm path with a low barrier leads to it.", "The remaining notes are on the crystal's structure and ground state.", "The gap in r²SCAN is typically 20 to 30% too narrow, by our tests."], "caution": "Some of these results are doubtful; see the notes after them.", "values": {"spontaneous_polarisation_μC_per_cm2": 84.3, "switching_barrier_upper_bound_meV_per_atom": 118, "polar_well_depth_upper_bound_meV_per_atom": 114, "ideal_switching_field_upper_bound_MV_per_cm": 44.2, "its_components_along_the_axes_μC_per_cm2": {"c": -84.3}, "quanta_between_branches_μC_per_cm2": {"c": 42.1}, "shifts_along_the_polarisation_Å": {"Ba": 0.48, "Sr": 0.73, "Al": 0.64, "O1": 0.09, "O2": 0.21, "O3": -0.15}, "reference_band_gap_eV": 4.26, "reference_energy_above_the_crystal_meV_per_atom": 114, "reference_structure": {"space_group": "Immm", "cell": {"a": 3.975, "b": 8.694, "c": 10.196}, "sites": [["Ba", "2a", 0, 0, 0], ["Sr", "2d", 0.5, 0, 0.5], ["Al", "8l", 0, 0.2017, 0.338], ["O", "4h", 0, 0.2856, 0.5], ["O", "4i", 0, 0, 0.3493], ["O", "8l", 0, 0.2766, 0.1753]]}}, "structure": {"cell": {"a": 8.35, "b": 9.113, "c": 5.086}, "sites": [["Ba", "2a", 0, 0, 0], ["Sr", "2b", 0, 0.5, 0.45], ["Al", "8e", 0.203, 0.3329, 0.9679], ["O", "4c", 0.2134, 0, 0.5761], ["O", "4d", 0, 0.3289, 0.052], ["O", "8e", 0.217, 0.3227, 0.623]], "relaxed_in": "r²SCAN", "starting_structure": "a calculated one, made by putting other elements into a structure from the Materials Project or the Crystallography Open Database and relaxing it with the learned potential PET-OMat"}, "ground_state": {"method": "r²SCAN", "program": "dft", "energy_above_hull_meV_per_atom": 0, "magnetic_order": "none"}, "notes_on_the_results": {"notes": ["The path has a hump, 72% of the way from the crystal to the reference. It may be far smaller or absent on a better path, and another route could be easier. Without the hump, the barrier would be the reference's own height.", "The path has a gap at every point that was calculated.", "The search went on to far references, which take a large shear, or a shift of over 1.2 Å for some atom or 0.56 Å as a root mean square. Their paths' values are printed only for comparison, since a real crystal may well not switch by so long a route.", "A far one, in space group I-4m2, lies 90.4 meV per atom above the crystal. Its unrelaxed path's barrier is 120 meV per atom, and it carries 21.1 μC/cm².", "A far one, in space group I-4m2, lies 213 meV per atom above the crystal. Its unrelaxed path's barrier is 213 meV per atom, and it carries 63.2 μC/cm²."]}, "run_times": {"this_property": ["r²SCAN relaxation, 7 runs (14 atoms): from 11 s (48 k-points, 2 steps) to 17 s (45 k-points, 11 steps) on 4 vCPUs (AMD EPYC), summing to 95 s.", "r²SCAN single point, 3 runs (14 atoms): from 13 s (192 k-points) to 15 s (288 k-points) on 4 vCPUs (AMD EPYC), summing to 42 s.", "r²SCAN single point (14 atoms, 245 k-points): 9 s on 16 vCPUs (AMD EPYC).", "r²SCAN single point with band energies, 6 runs (14 atoms): from 8 s (72 k-points, bands at 4 k-points) to 22 s (72 k-points, bands at 75 k-points) on 4 vCPUs (AMD EPYC), summing to 90 s.", "r²SCAN single point with Berry-phase polarisation, 19 runs (14 atoms): from 14 s (5×5×5 k-mesh) to 27 s (7×7×7 k-mesh) on 4 vCPUs (AMD EPYC), summing to 6.1 min.", "r²SCAN single point with Berry-phase polarisation, 10 runs (14 atoms, 8×8×8 k-mesh): 11 to 16 s each on 16 vCPUs (AMD EPYC), summing to 2.3 min.", "The learned potential PET-OMat, screening of polarisation-switching paths (14 atoms, 2 paths): 11 s on 4 vCPUs (Intel Xeon).", "Together these used 79 vCPU-minutes."]}}